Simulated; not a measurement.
{"formula": "BaBiSb", "space_group": "Cmcm", "property": "electric field gradients and quadrupole couplings", "method": {"name": "r²SCAN+rVV10", "program": "dft", "known_error": "In our tests on 74 crystals, 83 quadrupole couplings of various elements lay typically 10% from the measured ones, and within 25% four times in five, though small ones can be far off."}, "notes": ["The gradients are for atoms at rest. Vzz is the tensor's principal value of largest size. A coupling is the size of eQVzz/h, for the isotope's tabulated quadrupole moment Q (Stone, IAEA, INDC(NDS)-0833, 2021, and for Bi arXiv:2503.19488). The gradients are calculated with harder PAW data than usual, which can change the gradients at elements other than Bi by about a tenth.", "Spin–orbit coupling is left out, which can move the gradients at and beside Bi and Sb. In our tests it moved some heavy elements' by next to nothing, and Bi's in Bi₂Se₃ by over half."], "caution": "Some of these results are doubtful; see the notes after them.", "structure": {"cell": {"a": 5.001, "b": 19.223, "c": 4.475}, "sites": [["Ba", "4c", 0, 0.1046, 0.25], ["Bi", "4c", 0, 0.7425, 0.25], ["Sb", "4c", 0, 0.4512, 0.25]], "relaxed_in": "r²SCAN+rVV10", "starting_structure": "a calculated one from the Alexandria database"}, "values": {"sites": {"Ba": {"Vzz_1e21_V_per_m2": -1.74, "asymmetry": 0.38, "isotope": "137Ba", "quadrupole_coupling_size_MHz": 9.92, "highest_NQR_line_MHz": 5.08}, "Bi": {"Vzz_1e21_V_per_m2": -97.3, "asymmetry": 0.1, "Vzz_axis": "along b", "isotope": "209Bi", "quadrupole_coupling_size_MHz": 993, "highest_NQR_line_MHz": 165}, "Sb": {"Vzz_1e21_V_per_m2": -47.1, "asymmetry": 0.21, "isotope": "121Sb", "quadrupole_coupling_size_MHz": 619, "highest_NQR_line_MHz": 184}}}, "ground_state": {"method": "r²SCAN+rVV10", "program": "dft", "energy_above_hull_meV_per_atom": 27, "magnetic_order": "none"}, "notes_on_the_results": {"notes": ["By Löwdin's projections, Bi's p orbital along the axis of Vzz holds 1.39 electrons, and the two across it 0.96 each on average. These counts move charge from anions to cations, so they compare only between sites with like neighbours, and to about 0.03 electron. In our tests such counts followed large changes of a gradient, but not always those of about 10%.", "At Ba and Sb, a coarser mesh of k-points may change the gradient by up to a quarter, or by 0.04 × 10²¹ V/m² where it is small.", "The remaining notes are on the crystal's structure and ground state.", "The crystal lies 27 meV per atom above another structure of this formula, one built by analogy with a form of PuBiSb, in space group P2_1/m.", "Spin–orbit coupling takes the ground state's density of states at the Fermi level from 0.26 to 0.39 per eV per atom."]}, "run_times": {"this_property": ["r²SCAN+rVV10 single point with electric field gradients, 2 runs (6 atoms, 800 eV cutoff): 31 s (880 k-points) and 47 s (1,872 k-points) on 16 vCPUs (AMD EPYC).", "r²SCAN+rVV10 single point (6 atoms, 432 k-points): 29 s on 4 vCPUs (AMD EPYC).", "Together these used 23 vCPU-minutes."]}}